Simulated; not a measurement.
{"formula": "Sr4Cr3O10", "space_group": "I4/mmm", "property": "vacancy", "of": {"defect": "O vacancy", "charge": 0}, "method": {"name": "r²SCAN+U (U = 1 eV on Cr) supercell, relaxed in a fixed cell", "program": "dft", "known_error": ""}, "notes": ["Only the neutral defect was calculated, though in a crystal with a gap a charged one may cost less.", "An element's sites are numbered in the order in which the structure lists them.", "The remaining notes are on the crystal's structure and ground state.", "r²SCAN+U can choose the wrong magnetic order, or give one to a crystal that really has none."], "structure": {"cell": {"a": 3.858, "c": 27.245}, "sites": [["Sr", "4e", 0, 0, 0.2998], ["Sr", "4e", 0, 0, 0.4324], ["Cr", "2a", 0, 0, 0], ["Cr", "4e", 0, 0, 0.1383], ["O", "4c", 0, 0.5, 0], ["O", "4e", 0, 0, 0.0685], ["O", "4e", 0, 0, 0.2074], ["O", "8g", 0, 0.5, 0.1374]], "relaxed_in": "r²SCAN+U (U = 1 eV on Cr)", "starting_structure": "a calculated one from the Open Quantum Materials Database"}, "values": {"formation_energy_with_its_atom_put_in_its_element_eV": null, "element_as": null, "change_of_net_moment_muB": null}, "ground_state": {"method": "r²SCAN+U", "program": "dft", "energy_above_hull_meV_per_atom": 20, "magnetic_order": "antiferromagnetic"}, "notes_on_the_results": {"notes": ["Its energy isn't settled. The crystal itself has a lower form, into which the defect lets it relax. With the atom put back, the supercell of 136 atoms relaxes to 8 meV per atom under the crystal, or 1.03 eV in all. There O has moved furthest, by 0.04 Å, and to within 0.1 Å the space group is I4/mmm. It changes how the orbitals are filled over 5.4 Å away, so the supercell has left the crystal's state. In a supercell of 136 atoms that repeats every 10.9 Å, the calculation gave 1.93 eV for the vacancy on O2, against O₂'s fitted energy. The vacancy is set against the supercell relaxed without it, which lies 1.03 eV under the undistorted crystal. The cell's net moment changed by 2.00 μB. A lone vacancy's energy in this crystal may be very different, so nothing here counts as a value. A learned potential (PET-OMat) gave DFT its first guess.", "The remaining notes are on the crystal's structure and ground state.", "In our tests on oxides of tetravalent or pentavalent Cr, so narrow a gap in r²SCAN with a U was typically a quarter of HSE06's. So it may be several times too narrow, though the only one that we could set against measurement was too wide."]}, "run_times": {"this_property": ["The learned potential PET-OMat, relaxations of a supercell with a vacancy (135 atoms, 4 defect positions): 1.7 min on 16 vCPUs (AMD EPYC).", "r²SCAN+U relaxation in a fixed cell, 13 runs (12 k-points, spin-polarised): from 7.0 min (136 atoms, 6 steps) to 29 min (135 atoms, 23 steps) on 16 vCPUs (AMD EPYC), summing to 4.2 h.", "r²SCAN+U single point, 4 runs (spin-polarised): from 17 s (34 atoms, 48 k-points) to 14 min (136 atoms, 30 k-points) on 16 vCPUs (AMD EPYC), summing to 24 min.", "r²SCAN+U relaxation in a fixed cell, with its SCF unconverged, 4 runs (135 atoms, 12 k-points, spin-polarised): 58 min to 2.0 h each on 16 vCPUs (AMD EPYC), summing to 5.0 h.", "r²SCAN+U relaxation in a fixed cell, with its SCF unconverged (135 atoms, 12 k-points, spin-polarised): 53 min on 32 vCPUs (AMD EPYC).", "r²SCAN+U relaxation in a fixed cell, out of memory, 2 runs (135 atoms, 12 k-points, spin-polarised): 8 to 11 s each on 32 vCPUs (AMD EPYC).", "Together these used 183 vCPU-hours.", "Its runs, timed or not, include those on the perfect crystal, but not any shared ones behind its element's energy."]}}